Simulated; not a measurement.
{"formula": "Li2SbAsS4", "space_group": "Imma", "property": "effective masses", "method": {"name": "r²SCAN without spin–orbit coupling or phonons, as the bare bands' conductivity masses, averaged over each edge's carriers at 300 K", "program": "The DFT code and BoltzTraP2 26.3.1", "known_error": "In our tests against HSE06 with spin–orbit coupling, r²SCAN's mean masses were 8% off for the electrons of 12 semiconductors and 13% off for the holes of nine, which were mostly too light."}, "notes": ["A carrier's mass is the harmonic mean over directions.", "The distance to the next band is the least at one k-point, among the states within 0.1 eV of the edge.", "Spin–orbit coupling on its heavy atoms can change the masses markedly.", "Coordinates of k are in the reciprocal axes of the conventional cell.", "The remaining notes are on the crystal's structure and ground state.", "The gap in r²SCAN is typically 20 to 30% too narrow, by our tests."], "caution": "Some of these results are doubtful; see the notes after them.", "structure": {"cell": {"a": 7.501, "b": 7.644, "c": 10.695}, "sites": [["Li", "4a", 0, 0, 0], ["Li", "4c", 0.25, 0.25, 0.25], ["Sb", "4b", 0, 0, 0.5], ["As", "4d", 0.25, 0.25, 0.75], ["S", "8h", 0, 0.0114, 0.7547], ["S", "8i", 0.241, 0.25, 0.9945]], "relaxed_in": "r²SCAN", "starting_structure": "a calculated one from the Alexandria database"}, "values": {"electron_mass_mₑ": 0.37, "electron_masses_by_direction_mₑ": {"along a": 0.21, "along c": 0.47, "along b": 0.79}, "electron_density_of_states_mass_mₑ": 1.2, "effective_density_of_conduction_states_at_300_K_per_cm3": 3.4e+19, "conduction_bottom_at": "near k = (0, 0.33, 0.32)", "distance_to_the_next_conduction_band_eV": 0.1, "hole_mass_mₑ": 1.0, "hole_masses_by_direction_mₑ": {"along c": 0.75, "along b": 1.1, "along a": 1.6}, "hole_density_of_states_mass_mₑ": 2.9, "effective_density_of_valence_states_at_300_K_per_cm3": 1.2e+20, "valence_top_at": "near k = (0.08, 0, 1)", "distance_to_the_next_valence_band_eV": 0.13}, "ground_state": {"method": "r²SCAN", "program": "dft", "energy_above_hull_meV_per_atom": 93, "magnetic_order": "none"}, "notes_on_the_results": {"notes": ["A check of the slopes at some points suggests that the interpolation makes the holes about 7% too light."]}, "run_times": {"this_property": ["r²SCAN single point with band energies, 2 runs (16 atoms, 3×3×3 k-mesh): 8 s (bands at 1 k-point) and 14 s (bands at 38 k-points) on 4 vCPUs (Intel Xeon).", "r²SCAN single point with band energies, 5 runs (16 atoms, 3×3×3 k-mesh): from 9 s (bands at 242 k-points) to 24 s (bands at 320 k-points) on 16 vCPUs, summing to 74 s.", "BoltzTraP2, band interpolation and Boltzmann transport (16 atoms, 5 bands, 742 irreducible k-points): 14 s on 4 vCPUs (AMD EPYC).", "Together these used 22 vCPU-minutes."]}}